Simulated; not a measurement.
{"formula": "Sr3US6", "space_group": "R-3c", "property": "orbital make-up of the electronic states", "method": {"name": "r²SCAN+rVV10, with Löwdin's projections of the states", "program": "our DFT code", "known_error": "In our tests on 61 crystals, our DFT code and VASP agreed within 0.05 eV on a centre and 1 point on a share nine times in ten, but another choice of orbitals often changes a share by 10 to 60% of itself, and typically moves a centre by 0.1 eV, or by 0.3 for an early metal's d and 0.7 for a metal's p."}, "notes": ["Our DFT code projects the states on free atoms' orbitals, made orthogonal by Löwdin's method, and our own script averages over energy, so counts and shares are approximate.", "A shell's centre is the mean energy of the middle 80% of its filled states, over all its element's atoms, and its marks are the means around their 10% and 90% points. Its count includes its share of the bonds, so a formally empty shell has one too.", "Energies are from the valence-band top, and states are counted down to −12 eV, or −17 for U 6d and S 3p. A shell may have gaps between its marks, so its centre is a mean and needn't be a level. Weight in a distant band can pull a mark far out, and the centre too.", "In reality the 5f states of U are much changed by spin–orbit coupling and by correlation, which are left out, so their figures are only a rough guide.", "The shares of the highest filled and the lowest empty state are means over any states that are degenerate with them. Those within 0.3 eV can differ, since a flatter band nearby can outweigh that state.", "The rest of the states lies in shells that aren't named, such as most elements' outer s, or in no orbital, as between the atoms. Most metals' empty p shells aren't projected on, so their neighbours' counts and shares take in part of that weight.", "The empty d shell of Sr is projected on for the shares, and not for the counts.", "The d shells of Sr and U are wide enough to take in part of the neighbours' states, so their weight in the filled states can be too high.", "The remaining notes are on the crystal's structure and ground state.", "With spin–orbit coupling a gap in r²SCAN+rVV10 is usually too narrow, so it needn't be nearer the real one than the gap without."], "caution": "The crystal's structure or ground state is in some doubt; see the notes after the results.", "values": {"filled_shells": {"U 6d": {"electrons_per_atom": 3.1, "centre_eV": null, "lower_mark_eV": null, "upper_mark_eV": -1.9}, "U 5f": {"electrons_per_atom": 2.8, "centre_eV": -1.31, "lower_mark_eV": -2.2, "upper_mark_eV": -0.7}, "S 3p": {"electrons_per_atom": 4.8, "centre_eV": -1.74, "lower_mark_eV": -3.1, "upper_mark_eV": -0.5}}, "shares_within_0.3_eV_of_the_valence_band_top_percent": {"S 3p": 92, "Sr 4d": 4, "U 5f": 2, "U 6d": 1, "the rest": 1}, "shares_within_0.3_eV_of_the_conduction_band_bottom_percent": {"U 5f": 98, "Sr 4d": 1, "S 3p": 1}, "shares_of_the_highest_filled_state_percent": {"S 3p": 96, "Sr 4d": 2, "the rest": 1}, "shares_of_the_lowest_empty_state_percent": {"U 5f": 98, "Sr 4d": 1, "the rest": 1}}, "structure": {"cell": {"a": 11.618, "c": 13.832}, "sites": [["Sr", "18e", 0.3712, 0, 0.25], ["U", "6b", 0, 0, 0], ["S", "36f", 0.0297, 0.1929, 0.3954]], "relaxed_in": "r²SCAN+rVV10", "starting_structure": "a calculated one from the Alexandria database"}, "ground_state": {"method": "r²SCAN+rVV10", "program": "our DFT code", "energy_above_hull_meV_per_atom": 44, "magnetic_order": "none"}, "notes_on_the_results": {"notes": ["Part of U 6d lies far down, among the s bands, which pull its lower mark down to −11.7 eV, and can pull its centre too, which comes out at −4.63 eV, so neither is given as a value.", "The remaining notes are on the crystal's structure and ground state.", "At its size, the gap in r²SCAN+rVV10 is typically 20 to 40% too narrow, by our tests, and can be under half the real one."]}, "run_times": {"this_property": ["Our DFT code, r²SCAN+rVV10 single point with density of states, 2 runs (20 atoms, 4×4×4 k-mesh, 7×7×7 k-mesh for the density of states): 45 to 52 s each on 16 vCPUs (Intel Xeon).", "Of these, the runs added for the analysis of the shells (methods run: r²SCAN+rVV10) used 12 vCPU-minutes.", "Of these, the runs added for the analysis of the band edges (methods run: r²SCAN+rVV10) used 14 vCPU-minutes.", "A calculation may also rest on runs that weren't added for it."]}}